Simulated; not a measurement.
{"formula": "MgTi2Sn", "space_group": "P4/mmm", "property": "relaxed structure and formation energy", "method": {"name": "r²SCAN", "program": "dft", "known_error": "On alloys and other crystals with few anions or none in our tests, it missed measured formation enthalpies by 0.05 eV per atom and volumes by 1.5% on average. Its competing phases and elements may have used any of our builds. Put on one zero, their energies agreed within 0.13 meV per atom in nine of ten, but about one magnetic run in fifty ended in another state."}, "notes": ["A learned potential took the relaxation's first steps, and DFT finished it. No distortion of lower symmetry was looked for, except any that an order of spins or orbitals brings, so the crystal may be unstable against one.", "The values with spin–orbit coupling rest on a further run, with no atom moved and the spins started along c. All the others leave it out.", "The hull is built from a list of measured and predicted phases of these elements, in the same method. Most of those were relaxed by a learned potential and then loosely by DFT, which in a few left the potential's cell as it was.", "In our tests the cohesive energies of 22 transition metals missed by 0.4 eV per atom on average, and a compound carries its elements' errors in proportion.", "The states at the Fermi level are averaged over about 0.1 eV.", "The formation energy is relative to hcp Mg, ω-Ti (lower in r²SCAN than its usual form) and grey Sn.", "Our list of phases has no other structure of this formula, so none was compared.", "r²SCAN puts grey tin, the reference for Sn, about 0.1 eV per atom too far below white tin, the metal (against the real difference in Mehl et al., arXiv:2010.07168). So a metal's formation energy can be about 0.1 eV too high for each Sn atom, as our fit to measured intermetallics also finds, with a wide scatter. That changes its energy above the hull only where elemental Sn is a competing phase.", "r²SCAN can give a metal moments that are too large, or that the real one lacks, and can choose the wrong order."], "caution": "Some of these results are doubtful; see the notes after them.", "structure": {"cell": {"a": 4.178, "c": 4.378}, "sites": [["Mg", "1a", 0, 0, 0], ["Ti", "2e", 0, 0.5, 0.5], ["Sn", "1c", 0.5, 0.5, 0]], "relaxed_in": "r²SCAN", "before_relaxation": {"source": "a calculated one from the Alexandria database", "space_group": "P4/mmm", "cell": {"a": 4.162, "c": 4.335}, "sites": [["Mg", "1a", 0, 0, 0], ["Ti", "2e", 0, 0.5, 0.5], ["Sn", "1c", 0.5, 0.5, 0]]}}, "values": {"formation_energy_eV_per_atom": -0.207, "energy_above_hull_meV_per_atom": 87, "cohesive_energy_eV_per_atom": 3.79, "band_gap_eV": 0.0, "states_at_fermi_level_per_eV_per_atom": 0.61, "unenhanced_sommerfeld_coefficient_mJ_per_K2_per_mol_of_atoms": 1.43, "density_g_per_cm3": 5.19, "volume_Å3_per_atom": 19.1, "magnetic_order": "antiferromagnetic", "kind_of_order_is_decided_in_this_method": true, "net_moment_μB_per_formula_unit": 0.0, "formation_energy_with_spin_orbit_eV_per_atom": -0.207, "band_gap_with_spin_orbit_eV": 0.0, "states_at_fermi_level_with_spin_orbit_per_eV_per_atom": 0.61, "dimensions_of_bonding": 3, "is_polar": false, "nearest_neighbours_Å": {"Mg–Sn": 2.95, "Ti–Ti": 2.95}, "neighbours": {"Mg": "4 Sn at 2.95 Å and 8 Ti at 3.03 Å [cuboctahedron]", "Ti": "4 Ti at 2.95 Å, 4 Mg at 3.03 Å and 4 Sn at 3.03 Å [cuboctahedron]", "Sn": "4 Mg at 2.95 Å and 8 Ti at 3.03 Å [cuboctahedron]"}, "lowest_mixture_of_other_formulas": [{"formula": "Ti3Sn", "space_group": "Pm-3n", "share_of_atoms": 0.667, "formation_energy_eV_per_atom": -0.344, "structure_is_by_analogy": true}, {"formula": "Mg2Sn", "space_group": "Fm-3m", "share_of_atoms": 0.25, "formation_energy_eV_per_atom": -0.26, "structure_is_from": "the Materials Project"}, {"formula": "Mg", "share_of_atoms": 0.083}], "energy_above_that_mixture_meV_per_atom": 87}, "notes_on_the_results": {"notes": ["In its magnetic order, a distortion strains the crystal by up to 0.5%, which is averaged out in the structure that is given."]}, "run_times": {"relaxation_and_ground_state": ["The learned potential PET-MAD, first guess at the structure, which DFT may not use (4 atoms): 9 s on 4 vCPUs (AMD EPYC).", "r²SCAN single point, 15 runs: from 5 s (4 atoms, 392 k-points, light settings) to 35 s (16 atoms, 108 k-points, spin-polarised, light settings) on 4 vCPUs (Intel Xeon), summing to 4.1 min.", "r²SCAN single point (8 atoms, 1,408 k-points, spin-polarised): 37 s on 16 vCPUs (Intel Xeon).", "r²SCAN relaxation (4 atoms, 490 k-points, spin-polarised, 5 steps): 24 s on 4 vCPUs (Intel Xeon).", "r²SCAN relaxation, 3 runs (spin-polarised, 5 steps): from 12 s (4 atoms, 2,816 k-points) to 26 s (4 atoms, 2,662 k-points) on 16 vCPUs, summing to 58 s.", "r²SCAN single point with band energies (8 atoms, 1,408 k-points, bands at 230 k-points, spin-polarised): 25 s on 16 vCPUs (AMD EPYC).", "r²SCAN single point with density of states (8 atoms, 128 k-points, 1,024-point k-mesh for the density of states, spin-polarised): 11 s on 16 vCPUs (Intel Xeon).", "r²SCAN+SOC single point with density of states (8 atoms, 128 k-points, 1,024-point k-mesh for the density of states): 51 s on 16 vCPUs (Intel Xeon).", "Together these used 67 vCPU-minutes."]}}